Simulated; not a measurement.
{"formula": "CsSnSb", "space_group": "P6_3mc", "property": "band gap", "method": {"name": "HSE06, without phonons or spin–orbit coupling, but for the values that name the coupling", "program": "dft", "known_error": "In our tests on 27 semiconductors to which it gave under 1 eV, HSE06 missed the measured gap by 0.2 eV on average."}, "notes": ["HSE06's band edges were sought on its k-mesh, at points where the ground state's bands lie at or near their edges, and where its own levels pointed to a narrower gap. So a place that symmetry doesn't fix is usually taken from those bands, and is only rough.", "The change that spin–orbit coupling makes to the gap is from HSE06 made self-consistent with it.", "In our tests on 16 gaps under 4 eV, HSE06 with the coupling was 0.2 eV narrower than measured on average, and it can be 1 eV narrower in an ionic crystal.", "Coordinates of k are in the reciprocal axes of the conventional cell."], "structure": {"cell": {"a": 4.464, "c": 14.157}, "sites": [["Cs", "2b", "1/3", "2/3", 0], ["Sn", "2a", 0, 0, 0.2075], ["Sb", "2b", "1/3", "2/3", 0.3052]], "relaxed_in": "r²SCAN+rVV10", "starting_structure": "a calculated one, made by putting other elements into a structure from the Materials Project or the Crystallography Open Database and relaxing it with the learned potential PET-OMat"}, "values": {"band_gap_eV": 0.61, "gap_type": "indirect, but nearly direct", "valence_top_at": "near k = (0.03, 0.02, 0)", "conduction_bottom_at": "Γ", "least_direct_gap_eV": 0.64, "least_direct_gap_at": "Γ", "band_gap_with_spin_orbit_eV": 0.47, "gap_type_with_spin_orbit": "indirect", "least_direct_gap_with_spin_orbit_eV": 0.52}, "ground_state": {"method": "r²SCAN+rVV10", "program": "dft", "energy_above_hull_meV_per_atom": 0, "band_gap_eV": 0.46, "band_gap_with_spin_orbit_eV": 0.34, "magnetic_order": "none"}, "notes_on_the_results": {"notes": ["At their nearest, the two edges' k-points lie 0.07 Å⁻¹ apart."]}, "run_times": {"this_property": ["HSE06 single point with band energies, 2 runs (6 atoms): 22 s (32 k-points, bands at 3 k-points) and 48 s (72 k-points, bands at 2 k-points) on 16 vCPUs (Intel Xeon).", "HSE06+SOC single point with band energies (6 atoms, 32 k-points, bands at 3 k-points): 2.5 min on 16 vCPUs (Intel Xeon).", "Together these used 59 vCPU-minutes."]}}